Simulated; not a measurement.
{"formula": "Cm6TeO12", "space_group": "R-3", "property": "refractive index and optical absorption", "method": {"name": "r²SCAN by independent particles, moved to HSE06's gap, without excitons, local fields, phonons or spin–orbit coupling", "program": "dft", "known_error": "We have no test on magnets, and in our tests on 54 other crystals with direct gaps over 1.2 eV, it missed the refractive index measured below the gap by 3% on average."}, "notes": ["In a magnet one shift for all transitions is crude, and those within an ion's own shell, which colour many such crystals, are missing. If p, d or f levels of Cm and Te form a band edge, spin–orbit coupling mixes them, which can brighten a weak or forbidden transition, though not one that parity forbids, and can shrink the spread between polarisations. r²SCAN misplaces the f levels of Cm, so the transitions from or to them are unreliable.", "Spin–orbit coupling, which is left out, narrows the band gap by an estimated 0.37 eV, and may move the onsets by as much. A solar cell's efficiency could be far from this one.", "The onsets share the error of HSE06's gap. We have no test on such magnets, and in our tests on four magnetic dioxides of actinides HSE06 missed the measured gap by 0.3 eV on average.", "The remaining notes are on the crystal's structure and ground state.", "Nearly all the compounds of Cm from which the hull is built are copies of like elements' compounds, so a missing competing phase is likelier than usual.", "The gap in r²SCAN is typically 20 to 30% too narrow, by our tests.", "With spin–orbit coupling a gap in r²SCAN is usually too narrow, so it needn't be nearer the real one than the gap without.", "r²SCAN can choose the wrong magnetic order, or give one to a crystal that really has none."], "caution": "Some of these results are doubtful; see the notes after them.", "values": {"refractive_index_at_long_wavelengths": 2.08, "electronic_permittivity": 4.32, "refractive_index_at_589_nm": 2.13, "birefringence_at_long_wavelengths": 0.004, "birefringence_at_589_nm": 0.005, "abbe_number": 30, "onset_of_direct_absorption_at_1_per_μm_eV": 3.62, "onset_above_band_gap_eV": 0.53, "onset_of_direct_absorption_at_10_per_μm_eV": 4.97, "direct_absorption_at_589_nm_per_μm": 0, "efficiency_of_an_ideal_solar_cell_0.5_μm_thick_by_direct_absorption_percent": 1.2}, "structure": {"cell": {"a": 10.102, "c": 9.637}, "sites": [["Cm", "18f", 0.0456, 0.2554, 0.6456], ["Te", "3a", 0, 0, 0], ["O", "18f", 0.0364, 0.225, 0.4029], ["O", "18f", 0.0404, 0.1801, 0.8909]], "relaxed_in": "r²SCAN", "starting_structure": "a guess, made by putting other elements into another crystal's structure, with its cell estimated from like compounds, by learned potentials and a fit to DFT's volumes"}, "ground_state": {"method": "r²SCAN", "program": "dft", "energy_above_hull_meV_per_atom": 0, "magnetic_order": "antiferromagnetic"}, "notes_on_the_results": {"notes": ["Every transition is moved up by 1.30 eV, which makes the least direct gap 3.19 eV, as in HSE06. The band gap in HSE06 is 3.09 eV, and without phonons nothing is absorbed between the two.", "The transition across r²SCAN's least direct gap is forbidden or nearly so: its Kane energy 2|p|²/m is under 0.01 eV. The first transition at that point whose mean Kane energy is 1 eV or more lies 2.65 eV higher.", "Direct absorption that is under 1 per μm, but can still matter in a thick piece, begins at the least direct gap of 3.19 eV.", "Some polarisation reaches 1 per μm at 3.59 eV, and at 3.88 eV all of them do, a spread of 0.28 eV. By axis, it is first reached at 3.81 eV across c and 3.60 eV along c.", "Up to 10 eV, the mean ε₂, smoothed by 0.1 eV, has a peak of 3.1 at 6.2 eV.", "Sunlight (AM1.5G) offers 1.4 mA/cm² above the band gap of 3.09 eV, of which a film 500 nm thick on a mirror, with no reflection at its front, absorbs 0.5 by direct transitions. With only the radiative loss of a perfect absorber with that gap, a film's efficiency would be 1.2%.", "The order of its spins splits polarisations that the given structure makes alike, so the spread of the onsets is unsure, and the birefringence may owe something to that order.", "The remaining notes are on the crystal's structure and ground state.", "The ground state's band edges weren't searched for again with spin–orbit coupling, so its gap with that may be too wide."]}, "run_times": {"this_property": ["HSE06 single point with band energies (38 atoms, 18 k-points, bands at 6 k-points, spin-polarised): 20 min on 32 vCPUs (Intel Xeon).", "r²SCAN single point with independent-particle optics, 2 runs (38 atoms, 72 k-points, spin-polarised): 5.6 min (1 k-point for the optics, 199 empty bands) and 81 min (263 empty bands, k·p interpolation between the k-points) on 16 vCPUs (Intel Xeon).", "Together these used 34 vCPU-hours."]}}